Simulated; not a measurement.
{"formula": "BaIr2F12", "space_group": "P-1", "property": "band gap and magnetic moments under pressure", "method": {"name": "r²SCAN+rVV10, from cells of slightly less and more volume with the shape and atoms relaxed, at 0 K", "program": "dft", "known_error": "In our tests of r²SCAN on nine mostly stiff crystals without moments, the gap's dE/d ln V was on average 1.0 eV from the measured one and its dE/dP 7 meV per GPa, though a soft crystal's error per GPa can be many times that, and those tests say nothing of a magnet's slopes."}, "notes": ["Its molecules, chains or layers are only weakly bound to one another, so the modulus, and any slope per GPa, is rough.", "The remaining notes are on the crystal's structure and ground state.", "The ground state's two gaps alone don't show whether spin–orbit coupling has inverted the bands.", "Without a U, the gap in r²SCAN+rVV10 of a compound with moments on an open d shell can be several times too narrow.", "With spin–orbit coupling a gap in r²SCAN+rVV10 is usually too narrow, unless the bands are inverted, so it needn't be nearer the real one than the gap without.", "The magnetic orders were compared without spin–orbit coupling, which is strong on Ir, and can change which is lowest.", "r²SCAN+rVV10 can choose the wrong magnetic order, or give one to a crystal that really has none."], "caution": "Some of these results are doubtful; see the notes after them.", "values": {"gap_slope_with_pressure_meV_per_GPa": -6.0, "gap_slope_with_log_volume_eV": 0.17, "least_direct_gap_slope_with_log_volume_eV": 0.14, "log_moment_slope_with_log_volume": 0.06, "hydrostatic_bulk_modulus_GPa": 28.1}, "structure": {"cell": {"a": 4.872, "b": 4.965, "c": 8.716, "alpha": 92.6, "beta": 102.25, "gamma": 97.04}, "sites": [["Ba", "1a", 0, 0, 0], ["Ir", "2i", 0.3129, 0.3954, 0.725], ["F", "2i", 0.0449, 0.8254, 0.3037], ["F", "2i", 0.1544, 0.6806, 0.623], ["F", "2i", 0.2247, 0.5363, 0.9135], ["F", "2i", 0.3315, 0.3725, 0.2247], ["F", "2i", 0.398, 0.239, 0.5513], ["F", "2i", 0.4619, 0.1108, 0.8519]], "relaxed_in": "r²SCAN+rVV10", "starting_structure": "a calculated one from the Open Quantum Materials Database"}, "ground_state": {"method": "r²SCAN+rVV10", "program": "dft", "energy_above_hull_meV_per_atom": 0, "band_gap_eV": 0.48, "band_gap_with_spin_orbit_eV": 0.28, "magnetic_order": "antiferromagnetic", "kind_of_order_is_decided_in_this_method": false}, "notes_on_the_results": {"notes": ["With 2% less and more volume (steps of 0.02 in ln V), and the shape and atoms relaxed, in the same magnetic order, the pressure changes by +0.62 and −0.51 GPa, which is a bulk modulus of 28.1 GPa. Each 1% of volume changes a by 0.26%, b by 0.34% and c by 0.40%, and the angles too.", "The r²SCAN+rVV10 gap changes by −3 meV when squeezed and by +3 meV when stretched, so dE/d ln V is 0.17 eV and dE/dP is −6.0 meV per GPa.", "The least direct gap changes by −3 meV when squeezed and by +3 meV when stretched, so its dE/d ln V is 0.14 eV and its dE/dP is −4.8 meV per GPa.", "The integral of the spin density's size, which is 0.28 μB per atom, changes by −0.12% when squeezed and by +0.11% when stretched, so d ln m/d ln V is 0.06.", "A slope of under 1 eV in the volume is within the method's error, so even its sign is unsure.", "Spin–orbit coupling may invert the bands, and these values, which leave it out, could then be far off.", "The remaining notes are on the crystal's structure and ground state.", "The crystal's relaxation began in space group P1 with 15 atoms in the primitive cell, and ended within 0.03 Å of the higher symmetry of space group P-1.", "The magnetic order is undecided, since the lowest states are too close to rank with confidence.", "The gap depends on the order: in r²SCAN+rVV10 and on the same k-points, another state, with a net moment of 4.0 μB per formula unit, has a gap that is 0.09 eV narrower.", "By the formula's charges, its Ir has four 5d electrons, and in an octahedron spin–orbit coupling usually leaves such an ion with no moment (J = 0). So the real crystal may well have no moments on Ir, and no order of them. In our tests K₂OsBr₆ and Ba₂YIrO₆ kept their moments even with the coupling, though both are really non-magnetic (Warzanowski et al., doi:10.1103/PhysRevB.108.125120, 2023; and Hammerath et al., arXiv:1707.06027, 2017)."]}, "run_times": {"this_property": ["r²SCAN+rVV10 relaxation in a fixed cell, 11 runs (15 atoms, 192 k-points, spin-polarised): from 54 s (1 step) to 3.6 min (7 steps) on 16 vCPUs, summing to 24 min.", "r²SCAN+rVV10 single point with band energies, 3 runs (15 atoms, 192 k-points, bands at 52 k-points, spin-polarised): 32 to 87 s each on 16 vCPUs, summing to 2.8 min.", "Together these used 7.0 vCPU-hours."]}}